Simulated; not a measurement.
{"formula": "CrSi2", "space_group": "P6_222", "property": "vacancy", "of": {"defect": "Si vacancy", "charge": 0}, "method": {"name": "r²SCAN supercell, relaxed in a fixed cell", "program": "dft", "known_error": "In 25 pure metals the vacancy's energy was 0.3 eV from the measured one on average and up to 1.1 eV off, and five vacancies other than O's in compounds with a gap were 0.2 to 1.1 eV too low; no alloy or metallic compound was checked, and of magnetic compounds only two oxides, whose O vacancies were 0.3 and 0.9 eV too high."}, "notes": ["It is in a supercell of 108 atoms that repeats every 10.8 Å.", "In the compound the chemical potential of Si is at most its element's, and wherever it is lower, the vacancy costs less by as much.", "This functional tends to spread holes that may really be localised, with a distortion and a deep level, and no starting structure was made to localise one.", "Only the neutral defect was calculated, though in a crystal with a gap a charged one may cost less.", "The remaining notes are on the crystal's structure and ground state.", "A real form can lie above another if it is made at high pressure or temperature. DFT can also misrank two forms, as r²SCAN puts rutile above anatase, and hcp Co above bcc.", "r²SCAN puts the magnetic metals Cr, Fe and Co too low in energy beside many of their compounds, so one that has been made can seem unstable, most of all where that element is among its competing phases.", "In an intermetallic compound, boride, carbide or silicide of a transition metal, the gap in r²SCAN can be too wide as well as too narrow."], "caution": "Some of these results are doubtful; see the notes after them.", "structure": {"cell": {"a": 4.365, "c": 6.314}, "sites": [["Cr", "3c", 0.5, 0, 0], ["Si", "6i", 0.1662, 0.3324, 0]], "relaxed_in": "r²SCAN", "starting_structure": "a measured one from the Crystallography Open Database"}, "values": {"formation_energy_with_its_atom_put_in_its_element_eV": 1.29, "the_same_with_no_atom_moved_eV": 2.58, "element_as": "Si (space group Fd-3m)", "change_of_net_moment_muB": null}, "ground_state": {"method": "r²SCAN", "program": "dft", "energy_above_hull_meV_per_atom": 21, "magnetic_order": "none"}, "notes_on_the_results": {"notes": ["Relaxing moves the nearest atoms: 5 Si by 0.21 Å inwards on average; 5 Cr by 0.07 Å outwards on average.", "It has no moment. A state with 3.8 μB lies 0.11 eV lower in this cell. It was set aside, since it lies higher once each has its estimated correction for band filling. That estimate is rough for such a vacancy, so its moment is unsure. The crystal's gap in r²SCAN is 0.57 eV, and the vacancy leaves 4.0 holes in the valence band or near it. Electrons or holes crowd the band of so small a cell, and an estimate of that, 0.38 eV, has been taken off the energy. Even so, the vacancy's energy can lie 0.5 eV from a lone one's.", "A learned potential (PET-OMat) gave DFT its first guess, and found no other low minimum by pushing the atoms around this vacancy.", "The remaining notes are on the crystal's structure and ground state.", "The crystal lies 21 meV per atom above another structure of this formula, one from the Materials Project in space group I4/mmm."]}, "run_times": {"this_property": ["The learned potential PET-OMat, relaxations of a supercell with a vacancy (107 atoms, 1 defect position): 35 s on 16 vCPUs (AMD EPYC).", "r²SCAN relaxation in a fixed cell, 3 runs (3×3×3 k-mesh): from 1.7 min (108 atoms, 5 steps) to 5.3 min (107 atoms, spin-polarised, 5 steps) on 16 vCPUs (AMD EPYC), summing to 8.9 min.", "r²SCAN single point, 4 runs (107 atoms): from 88 s (3×3×3 k-mesh) to 4.3 min (3×3×3 k-mesh, spin-polarised) on 16 vCPUs (AMD EPYC), summing to 12 min.", "r²SCAN single point, 2 runs (9 atoms): 10 s (324 k-points) and 10 s (384 k-points) on 4 vCPUs (AMD EPYC).", "Together these used 5.8 vCPU-hours.", "Its runs, timed or not, include those on the perfect crystal, but not any shared ones behind its element's energy."]}}